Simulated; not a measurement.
{"formula": "(H3O)LiSO4", "space_group": "Pna2_1", "property": "point defect", "of": {"defect": "interstitial O"}, "method": {"name": "r²SCAN supercell at one k-point, searched from several starting structures in PBEsol, relaxed in VASP, given its energies by single points in our DFT code, corrected for its size, and set against HSE06's band edges", "program": "VASP 6.6.1 for the supercells' structures, with our DFT code for their energies, our DFT code for the band edges and the permittivity, and pydefect 0.10.1 for the correction", "known_error": "This sort of defect wasn't checked systematically, but donors' levels deeper than 0.1 eV were 0.4 eV from measured ones on average, and anion vacancies' 0.6 eV; formation energies were 0.5 eV off for Schottky and Frenkel pairs, nearly all in halides, and a like calculation of neutral oxygen vacancies was 0.8 eV off. All those tests but the oxygen vacancies' had VASP's energies for the supercells, and not our DFT code's. The cells weren't relaxed again in our DFT code, which would usually change the energies only slightly. A capture's relaxation and emission peak are more sensitive to that."}, "notes": ["Charges from +2 to −2 were calculated, in a supercell of 80 atoms whose images lie 10.1 Å apart. There, at one mean-value k-point, away from Γ, VASP relaxed 16 defect structures with PBEsol, and then, with r²SCAN, the best at each charge that the defect held. A relaxation stops, often at its first step in the second functional, once it is predicted to gain under 4 meV more in the first or 8 meV in the second, and that gain is counted. One that runs out of steps may have up to 50 meV left. The size correction (after Kumagai and Oba) uses a static permittivity of 5.0 to 6.6 by axis.", "The remaining notes are on the crystal's structure and ground state.", "The gap in r²SCAN is typically 20 to 30% too narrow, by our tests."], "caution": "Some of these results are doubtful; see the notes after them.", "values": {"host_band_gap_eV": 7.69, "stable_charges": [2, 1, 0, -1, -2], "transition_levels": [{"charges": "+2/+1", "above_valence_band_eV": 0.3, "below_conduction_band_eV": 7.39}, {"charges": "+1/0", "above_valence_band_eV": 2.01, "below_conduction_band_eV": 5.68}, {"charges": "0/-1", "above_valence_band_eV": 2.15, "below_conduction_band_eV": 5.54}, {"charges": "-1/-2", "above_valence_band_eV": 4.48, "below_conduction_band_eV": 3.21}], "formation_energy_with_fermi_level_at_valence_band_top_eV": {"+2": null, "+1": 1.45, "0": 3.45, "-1": 5.61, "-2": null}, "formation_energy_with_fermi_level_in_mid_gap_eV": 1.76, "growth_for_these_energies": {"favours_the_defect": "most", "chemical_potentials_from_elements_at_0_K_eV": {"O": -1.1}, "in_equilibrium_with": ["the phases into which the crystal would decompose, in its place", "O₂ gas at 1000 K and 1 bar"]}, "opposite_growth": {"chemical_potentials_from_elements_at_0_K_eV": {"O": -1.78}, "in_equilibrium_with": ["the phases into which the crystal would decompose, in its place", "H₂ gas at 1000 K and 1 bar", "solid (H₅O₂)₂(SO₄) from the Materials Project", "solid (H₃O)HSO₄ from the Materials Project"], "adds_to_formation_energy_eV": 0.68}, "unpaired_electrons": {"+2": 0, "+1": 1, "0": 0, "-1": 1, "-2": 0}}, "structure": {"cell": {"a": 8.425, "b": 8.345, "c": 5.622}, "sites": [["Li", "4a", 0.1989, 0.0825, 0], ["H", "4a", 0.01, 0.1793, 0.4846], ["H", "4a", 0.0926, 0.6471, 0.923], ["H", "4a", 0.1003, 0.3388, 0.3594], ["S", "4a", 0.1891, 0.9361, 0.5024], ["O", "4a", 0.0133, 0.2995, 0.4678], ["O", "4a", 0.0221, 0.9887, 0.5301], ["O", "4a", 0.1984, 0.7753, 0.4032], ["O", "4a", 0.2319, 0.554, 0.8396], ["O", "4a", 0.2322, 0.4427, 0.2392]], "relaxed_in": "r²SCAN", "starting_structure": "a calculated one from the Materials Cloud three-dimensional crystals database, as copied in the data set Massive Atomic Diversity"}, "ground_state": {"method": "r²SCAN", "program": "our DFT code", "energy_above_hull_meV_per_atom": 10, "magnetic_order": "none"}, "notes_on_the_results": {"notes": ["Aligned by the mean electrostatic potential, HSE06's valence-band top lies 0.85 eV below r²SCAN's, and its conduction-band bottom 0.37 eV above r²SCAN's, whose gap is 6.46 eV with the supercell's settings. Unless it is said below, a deep level stays put while those edges move, so its depth changes by that edge's shift.", "The formation energies and levels are from single points in our DFT code with r²SCAN, at the same k-point, on the structures that VASP relaxed: the perfect cell's and the defect's at charges of +2, +1, 0, −1 and −2. The elements' energies are our DFT code's too, as the chemical potentials are. The structures, the spins, the orbitals that decide which states count and the relaxation that follows a capture are VASP's. So are r²SCAN's own gap and band edges above, and the energy by which the perfect crystal traps a carrier, which therefore compares only roughly with the energies here.", "At a charge of −2, it has 1 S at 1.50 Å and 1 Li at 1.88 Å, and 2 O atoms have moved 0.6 to 0.8 Å off their sites. At a charge of −1, with one unpaired electron and 77% of the atoms' spin on one O, it has 1 H at 1.01 Å, and one H atom has moved 1.3 Å away from it. At a charge of 0, it has 1 O at 1.49 Å. At a charge of +1, with one unpaired electron and 68% of the atoms' spin on one O, it has 1 O at 1.33 Å. At a charge of +2, it has 2 O at 1.40 to 1.53 Å, and 2 O atoms have moved 1.2 to 1.4 Å off their sites.", "These energies put the crystal 10 meV per atom above its competing phases of other formulas, which is within the functional's error, so it is taken as level with them, which narrows the chemical potentials' range or fixes them. From its element at 0 K, whatever else that would form, it costs 1.10 eV less.", "At a charge of +2 at least one starting structure didn't settle, or rearranged the whole cell, and is left out.", "H₂ and O₂ are taken as no richer than at 1000 K and 1 bar, and all else is at 0 K. With the Fermi level near enough to the conduction-band bottom its energy is below zero, so it would form until it had pushed the Fermi level back.", "The level (+2/+1) lies inside r²SCAN's own valence band, and would leave the gap if it moved with that edge to HSE06's. By this method, the last hole at a charge of +2 is bound hardly more deeply, if at all, than one that traps itself in the perfect crystal, which gains 1.46 eV with its self-interaction avoided. So it may belong or pass to the host, and that charge may not be stable. The charge 0 is stable by only 0.07 eV, which is within this method's error, so it may not be stable at all. Each charge's spin was chosen at a k-point that splits degenerate levels, and in PBEsol unless another came close there, so a higher one may be the true one. Only its likeliest places were calculated, so a lower one may have been missed. Only the nearest neighbours are listed, so longer bonds may be left out. HSE06 often makes so wide a gap too narrow, by a few tenths of an eV or, in the widest, by over 2 eV, so levels may lie further from one edge or both than is given, and one just inside the true gap may be missed. The edges' error also passes into the formation energies of charged states, and of those with a shallow or localised carrier.", "At one or more charges, the potentials at the distant atoms, on which the correction for the supercell's size is aligned, disagree among themselves. So that correction is unusually uncertain there, and the values that it's likeliest to spoil aren't given."]}, "run_times": {"this_property": ["Our DFT code, r²SCAN single point, 8 runs: from 11 s (40 atoms, 24 k-points) to 45 s (40 atoms, 120 k-points) on 4 vCPUs (Intel Xeon), summing to 4.0 min.", "Our DFT code, HSE06 single point (40 atoms, 16 k-points): 60 s on 16 vCPUs (AMD EPYC).", "Our DFT code, r²SCAN single point with band energies (40 atoms, 54 k-points, bands at 4 k-points): 14 s on 16 vCPUs (AMD EPYC).", "Our DFT code, r²SCAN DFPT Γ-point phonons, permittivity and Born charges with their ground state (40 atoms, 24 k-points, further k-points of its own for the field's response): 3.0 min on 4 vCPUs (AMD EPYC 9R45).", "pydefect, finite-size charge corrections, 18 runs: 2 to 3 s each on 4 vCPUs, summing to 41 s.", "Its runs, timed or not, include those on the perfect crystal, and any on an element, but not those behind its hull of competing phases."]}}